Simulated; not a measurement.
{"formula": "TaNi3Pd2", "space_group": "Cmmm", "property": "relaxed structure and formation energy", "method": {"name": "r²SCAN", "program": "dft", "known_error": "On alloys and other crystals with few anions or none in our tests, it missed measured formation enthalpies by 0.05 eV per atom and volumes by 1.5% on average. Its competing phases and elements may have used any of our builds. Put on one zero, their energies agreed within 0.13 meV per atom in nine of ten, but about one magnetic run in fifty ended in another state."}, "notes": ["A learned potential took the relaxation's first steps, and DFT finished it. No distortion of lower symmetry was looked for, except any that an order of spins or orbitals brings, so the crystal may be unstable against one.", "The values with spin–orbit coupling rest on a further run, with no atom moved. All the others leave it out.", "The hull is built from a list of measured and predicted phases of these elements, in the same method. Most of those were relaxed by a learned potential and then loosely by DFT, which in a few left the potential's cell as it was.", "In our tests the cohesive energies of 22 transition metals missed by 0.4 eV per atom on average, and a compound carries its elements' errors in proportion.", "The states at the Fermi level are averaged over about 0.1 eV.", "A label such as Ni1 counts that element's sites, in the structure's order.", "The formation energy is relative to bcc Ta, ferromagnetic fcc Ni and fcc Pd (ferromagnetic in r²SCAN, unlike the real metal; the moments lower that metal by about 10 meV per Pd atom).", "Our list of phases has no other structure of this formula, so none was compared."], "values": {"formation_energy_eV_per_atom": -0.234, "energy_above_hull_meV_per_atom": 95, "cohesive_energy_eV_per_atom": 5.25, "band_gap_eV": 0.0, "states_at_fermi_level_per_eV_per_atom": 0.52, "unenhanced_sommerfeld_coefficient_mJ_per_K2_per_mol_of_atoms": 1.23, "density_g_per_cm3": 12.11, "volume_Å3_per_atom": 13.02, "magnetic_order": "none", "formation_energy_with_spin_orbit_eV_per_atom": -0.237, "band_gap_with_spin_orbit_eV": 0.0, "states_at_fermi_level_with_spin_orbit_per_eV_per_atom": 0.52, "dimensions_of_bonding": 3, "is_polar": false, "nearest_neighbours_Å": {"Ni–Pd": 2.59, "Ta–Ni": 2.59}, "neighbours": {"Ta": "8 Ni (4 at 2.59 and 4 at 2.63 Å) and 4 Pd at 2.64 Å [cuboctahedron]", "Ni1": "4 Pd at 2.59 Å, 4 Ta at 2.63 Å and 4 Ni at 2.64 Å [cuboctahedron]", "Ni2": "2 Ta at 2.59 Å, 6 Pd (4 at 2.63 and 2 at 2.68 Å) and 4 Ni (2 at 2.64 and 2 at 2.73 Å) [cuboctahedron]", "Pd": "8 Ni (2 at 2.59, 4 at 2.63 and 2 at 2.68 Å), 2 Ta at 2.64 Å and 2 Pd at 2.73 Å [cuboctahedron]"}, "shortest_distances_of_other_pairs_Å": {"Ta–Ta": 3.65}, "lowest_mixture_of_other_formulas": [{"formula": "TaNi4Pd", "space_group": "F-43m", "share_of_atoms": 0.75, "formation_energy_eV_per_atom": -0.306, "structure_is_from": "Alexandria"}, {"formula": "TaPd5", "space_group": "Cmmm", "share_of_atoms": 0.25, "formation_energy_eV_per_atom": -0.4, "structure_is_from": "Alexandria"}], "energy_above_that_mixture_meV_per_atom": 95}, "structure": {"cell": {"a": 3.798, "b": 11.266, "c": 3.652}, "sites": [["Ta", "2a", 0, 0, 0], ["Ni", "2c", 0.5, 0, 0.5], ["Ni", "4j", 0, 0.1631, 0.5], ["Pd", "4i", 0, 0.3369, 0]], "relaxed_in": "r²SCAN", "before_relaxation": {"source": "a calculated one from the Alexandria database", "space_group": "Cmmm", "cell": {"a": 3.841, "b": 11.388, "c": 3.694}, "sites": [["Ta", "2a", 0, 0, 0], ["Ni", "2c", 0.5, 0, 0.5], ["Ni", "4j", 0, 0.1629, 0.5], ["Pd", "4i", 0, 0.3372, 0]]}}, "notes_on_the_results": {"notes": ["No lower state came from starting with parallel or opposed spins."]}, "run_times": {"relaxation_and_ground_state": ["The learned potential PET-OMat, first guess at the structure, which DFT may not use (6 atoms): 7 s on 4 vCPUs (AMD EPYC).", "r²SCAN single point, 8 runs (6 atoms): from 10 s (120 k-points, spin-polarised) to 25 s (576 k-points, spin-polarised, light settings) on 4 vCPUs, summing to 2.1 min.", "r²SCAN single point, 3 runs (12 atoms, 288 k-points, spin-polarised, light settings): 10 to 12 s each on 16 vCPUs (AMD EPYC), summing to 34 s.", "r²SCAN relaxation (6 atoms, 480 k-points, 6 steps): 19 s on 4 vCPUs (AMD EPYC).", "r²SCAN single point with band energies (6 atoms, 576 k-points, bands at 415 k-points): 6 s on 16 vCPUs (Intel Xeon).", "r²SCAN single point with density of states (6 atoms, 256 k-points, 2,048-point k-mesh for the density of states): 30 s on 4 vCPUs (Intel Xeon).", "r²SCAN+SOC single point with density of states (6 atoms, 256 k-points, 2,048-point k-mesh for the density of states): 20 s on 16 vCPUs (AMD EPYC).", "Together these used 28 vCPU-minutes."]}}